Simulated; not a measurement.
{"material": "amorphous Si₇₃H₂₇ at 2.288 g/cm³", "family": "covalent amorphous films", "design": {"base": "Si", "second": "H", "second_percent": 27, "third": null, "third_percent": 0, "fourth": null, "fourth_percent": 0, "packing": 104}, "nominal_atomic_percent": {"H": 27.0, "Si": 73.0}, "method": "One cell of this glass, which learned potentials quenched from the melt and DFT then relaxed. One cell's values scatter about the glass's. Springs hindered gas molecules from forming while it was hot, and where there is Si they also hinder any O from bonding to C or H. The density is an input. So fast a quench leaves far more dangling bonds than a real film has, and the composition may really crystallise or unmix. VASP then calculated the cells in r²SCAN+rVV10 at one k-point, without spin. A cell counts as relaxed if no force is over 0.15 eV/Å. A learned potential proposes how the ions follow a strain or a field, and directions in which it slides are pinned. That can leave one cell's modulus a fifth too high. The moduli are Voigt's averages, an upper bound. Neighbours are counted within 0.4 Å of the sum of their covalent radii but not across four-membered rings, and their means are over the atoms other than hydrogen. The mean bond length averages each kind of bond's median, and leaves out bonds to hydrogen. The formation energy is from the elements' crystals and molecules, whose runs had their own cutoff and k-meshes, with no correction. The electrons' responses are plain r²SCAN's. The spectrum is of independent electrons on a finer mesh, with the empty bands raised by HSE06's shift. The index is at 633 nm, from ε∞ in a finite field, with that spectrum's dispersion. A defect's absorption can pull a cell's index below √ε∞.", "check_against_measurements": {"summary": "Against measurements on deposited films, at their measured densities, this method's mean error, and its root-mean-square error in a change, were: Young's modulus 15% high and 31% (9 cases, and 4 with no value); index 31% high and 76% (10 cases, and 7 with no value); dielectric constant κ 4% low and 23% (13 cases, and 1 with no value). Over amorphous materials of all sorts, they were 1% high and 2% for 50 bond lengths, and 1% high and 13% for 53 coordination numbers. The index did no better than predicting no change. No formation energy or thermal conductivity was compared.", "properties": {"Young's modulus": {"bar": "missed, with an error in a change of 31%, against a bar of 22% and 143% for predicting no change", "least_change_taken_as_resolved": "37%"}, "dielectric constant κ": {"bar": "missed, with an error in a change of 23%, against a bar of 15% and 40% for predicting no change", "least_change_taken_as_resolved": "27%"}, "mean bond length": {"bar": "missed, with an error in a change of 2.7% among films, against a bar of 2% and 22% for predicting no change", "least_change_taken_as_resolved": "4%"}, "mean coordination number": {"bar": "missed, with an error in a change of 13% (15% among films), against a bar of 10% and 69% for predicting no change", "least_change_taken_as_resolved": "17%"}}, "failed": {"refractive index": "an error in a change of 76%, against a bar of 3.5% and 18% for predicting no change"}}, "atoms_in_the_cell": {"H": 34, "Si": 92}, "density_g_per_cm3": 2.288, "youngs_modulus_gpa": 98.699, "mean_coordination": 4.022, "mean_bond_length_angstrom": 2.327, "formation_energy_ev_per_atom": 0.263, "pressure_gpa": 4.795, "bulk_modulus_gpa": 75.89, "shear_modulus_gpa": 38.457, "failures": [], "structure_from_the_learned_potential": {"cubic_cell_side_angstrom": 12.386, "positions_angstrom": {"H": [[6.265, 9.467, 9.227], [2.404, 10.702, 5.06], [9.319, 7.636, 6.32], [7.137, 11.786, 5.565], [9.027, 2.861, 7.675], [12.317, 7.215, 1.602], [7.792, 8.784, 7.737], [10.851, 0.18, 3.842], [10.713, 5.914, 9.496], [11.748, 5.583, 3.727], [3.958, 5.212, 10.274], [7.43, 4.3, 6.813], [9.801, 3.184, 11.333], [7.43, 9.287, 1.853], [7.747, 6.437, 7.036], [9.011, 7.113, 8.419], [9.493, 6.071, 11.499], [10.605, 3.169, 5.897], [4.548, 6.121, 6.992], [1.385, 1.803, 8.426], [6.186, 10.798, 7.242], [5.159, 1.478, 2.108], [5.841, 7.959, 0.602], [10.44, 9.157, 5.019], [11.75, 5.37, 6.349], [6.472, 6.153, 5.172], [7.602, 7.114, 11.452], [9.441, 5.153, 7.45], [3.652, 3.714, 2.766], [9.409, 0.196, 7.049], [8.928, 9.039, 11.929], [9.603, 10.209, 7.262], [7.009, 7.46, 9.192], [7.94, 10.461, 8.593]], "Si": [[7.173, 7.782, 6.85], [0.38, 10.229, 7.458], [10.042, 7.652, 1.919], [4.261, 7.112, 3.001], [4.759, 6.077, 11.204], [9.23, 4.128, 1.407], [8.901, 4.712, 3.673], [10.288, 5.889, 0.354], [7.933, 0.132, 2.953], [2.008, 5.552, 0.793], [2.182, 7.499, 5.651], [7.75, 10.153, 11.869], [12.37, 10.249, 3.552], [3.726, 12.267, 8.305], [0.095, 7.689, 11.17], [7.525, 3.584, 12.259], [5.088, 9.503, 10.119], [9.317, 4.086, 8.472], [10.297, 7.294, 9.101], [11.92, 8.053, 7.616], [10.404, 8.596, 10.934], [4.228, 11.595, 10.431], [5.651, 4.782, 0.518], [4.906, 7.547, 7.302], [3.653, 3.942, 1.29], [3.823, 3.974, 7.643], [3.05, 5.734, 4.446], [6.832, 6.537, 10.324], [2.08, 8.684, 10.785], [10.534, 10.822, 10.441], [7.197, 1.333, 11.874], [5.073, 11.127, 1.146], [10.495, 6.403, 3.839], [5.982, 1.432, 3.349], [5.697, 9.267, 12.298], [10.909, 2.591, 1.835], [5.022, 0.568, 12.122], [5.628, 12.163, 7.039], [11.073, 9.779, 1.711], [0.441, 8.465, 0.935], [7.308, 8.741, 4.699], [7.827, 8.006, 2.52], [0.705, 4.023, 10.226], [2.683, 10.325, 7.586], [2.317, 10.854, 11.602], [2.601, 8.475, 1.983], [8.226, 1.02, 9.819], [3.478, 3.633, 5.368], [1.277, 1.537, 1.591], [3.202, 1.934, 0.325], [11.723, 1.121, 0.09], [3.445, 2.073, 8.909], [4.83, 0.065, 4.84], [1.261, 5.699, 2.955], [7.42, 2.936, 6.21], [1.479, 11.94, 2.785], [1.126, 2.984, 5.057], [6.67, 5.229, 4.016], [8.066, 10.973, 4.714], [3.361, 8.481, 8.869], [10.506, 11.565, 0.299], [0.221, 4.242, 6.831], [0.048, 1.281, 7.942], [6.868, 1.53, 7.935], [11.419, 3.171, 8.863], [5.069, 8.923, 4.128], [10.637, 7.822, 5.655], [5.575, 3.145, 9.001], [9.911, 1.264, 3.44], [2.083, 2.212, 10.733], [10.317, 1.967, 10.624], [5.704, 3.26, 4.651], [1.839, 4.931, 8.381], [9.738, 11.331, 6.297], [1.619, 7.125, 7.854], [0.951, 0.203, 10.962], [0.974, 8.063, 3.757], [2.861, 10.699, 1.474], [11.891, 11.282, 5.561], [3.178, 7.372, 12.311], [9.429, 2.879, 5.011], [8.349, 11.116, 9.848], [5.655, 10.931, 3.326], [0.508, 3.401, 2.844], [8.278, 12.039, 0.724], [6.212, 6.367, 2.085], [3.803, 9.078, 5.995], [0.726, 0.831, 5.791], [12.2, 11.719, 9.147], [0.078, 5.491, 11.885], [7.468, 4.327, 9.991], [2.548, 12.171, 4.812]]}}, "structure_relaxed_by_dft": {"cubic_cell_side_angstrom": 12.386, "positions_angstrom": {"H": [[6.42, 9.16, 9.377], [2.373, 10.793, 5.043], [9.452, 7.342, 6.38], [6.962, 11.71, 5.378], [9.087, 2.812, 7.677], [12.267, 7.163, 1.573], [7.944, 8.789, 7.702], [10.875, 0.235, 3.843], [10.867, 5.933, 9.402], [11.647, 5.517, 3.626], [4.098, 4.801, 10.187], [7.442, 4.29, 6.775], [9.825, 3.158, 11.373], [7.339, 9.319, 1.878], [7.75, 6.48, 6.877], [9.017, 7.076, 8.504], [9.52, 5.951, 11.421], [10.649, 3.289, 5.841], [4.652, 6.232, 7.204], [1.443, 1.752, 8.552], [6.176, 10.733, 7.176], [5.15, 1.468, 2.049], [6.289, 7.93, 0.267], [10.29, 9.109, 5.135], [11.905, 5.537, 6.361], [6.411, 6.176, 5.151], [7.627, 7.29, 10.932], [9.436, 5.159, 7.461], [3.722, 3.717, 2.821], [9.313, 0.397, 6.983], [8.25, 9.105, 12.237], [9.439, 10.402, 7.348], [6.615, 7.013, 8.731], [7.808, 10.466, 8.706]], "Si": [[7.256, 7.871, 6.763], [0.341, 10.284, 7.515], [9.981, 7.634, 1.839], [4.179, 7.192, 3.037], [4.75, 5.871, 11.004], [9.259, 4.146, 1.385], [8.842, 4.743, 3.639], [10.327, 5.889, 0.292], [7.958, 0.214, 2.933], [2.056, 5.609, 0.918], [2.267, 7.496, 5.771], [7.499, 10.362, 11.955], [12.234, 10.288, 3.654], [3.758, 12.277, 8.292], [0.104, 7.785, 11.131], [7.532, 3.603, 12.272], [5.226, 9.434, 10.205], [9.387, 4.053, 8.451], [10.344, 7.313, 9.114], [11.956, 8.081, 7.631], [10.324, 8.484, 11.051], [4.336, 11.553, 10.388], [5.649, 4.809, 0.491], [4.976, 7.699, 7.331], [3.681, 3.931, 1.339], [3.867, 3.939, 7.638], [3.07, 5.758, 4.508], [6.788, 6.409, 10.076], [2.118, 8.751, 10.889], [10.486, 10.701, 10.519], [7.22, 1.363, 11.851], [5.589, 10.853, 0.837], [10.443, 6.416, 3.783], [5.976, 1.445, 3.295], [5.055, 8.722, 0.012], [10.944, 2.6, 1.8], [5.074, 0.476, 12.118], [5.616, 12.102, 6.956], [11.059, 9.734, 1.751], [0.454, 8.427, 0.96], [7.373, 8.786, 4.618], [7.768, 8.005, 2.449], [0.778, 4.036, 10.268], [2.647, 10.395, 7.571], [2.511, 10.901, 11.757], [2.405, 8.539, 2.256], [8.26, 1.025, 9.802], [3.465, 3.631, 5.372], [1.304, 1.581, 1.64], [3.259, 1.884, 0.374], [11.767, 1.067, 0.097], [3.547, 2.068, 8.976], [4.778, 0.085, 4.74], [1.215, 5.817, 3.067], [7.445, 2.916, 6.173], [1.331, 11.965, 2.815], [1.104, 3.028, 5.06], [6.605, 5.256, 3.994], [8.074, 11.02, 4.654], [3.36, 8.627, 8.908], [10.562, 11.517, 0.337], [0.273, 4.33, 6.842], [0.086, 1.271, 8.065], [6.926, 1.454, 7.852], [11.509, 3.22, 8.871], [5.112, 8.98, 4.145], [10.69, 7.761, 5.659], [5.669, 3.09, 8.948], [9.932, 1.315, 3.434], [2.133, 2.192, 10.774], [10.363, 1.976, 10.609], [5.694, 3.257, 4.624], [1.919, 4.939, 8.416], [9.613, 11.471, 6.327], [1.681, 7.159, 7.976], [1.043, 0.147, 11.026], [0.904, 8.161, 4.013], [2.902, 10.73, 1.699], [11.792, 11.374, 5.653], [3.287, 7.233, 12.163], [9.459, 2.943, 4.99], [8.313, 11.126, 9.926], [4.88, 10.898, 2.999], [0.513, 3.47, 2.845], [8.393, 12.163, 0.722], [6.112, 6.408, 2.076], [3.808, 9.171, 5.998], [0.685, 0.899, 5.87], [12.149, 11.708, 9.266], [0.184, 5.573, 11.888], [7.553, 4.246, 9.973], [2.472, 12.283, 4.813]]}}, "run_times": ["melt and quenches on learned NEPs in LAMMPS, and an anneal on PET-MAD-S 1.6, 6 runs (125 to 126 atoms): 4,987 to 6,738 s each on 4 vCPUs (AMD EPYC).", "r²SCAN+rVV10 relaxation in VASP, 6 runs (125 to 126 atoms): 428 to 1,297 s each on 16 vCPUs (AMD EPYC, Intel Xeon).", "r²SCAN response to a field in VASP, with no result, 2 runs: 32 to 53 s each on 16 vCPUs (AMD EPYC, Intel Xeon).", "r²SCAN+rVV10 elastic constants in VASP, 6 runs (125 to 126 atoms): 590 to 1,121 s each on 16 vCPUs (AMD EPYC, Intel Xeon).", "HSE06 levels in VASP, 4 runs (125 to 126 atoms): 70 to 410 s each on 16 vCPUs (AMD EPYC).", "r²SCAN optical spectrum in VASP, 4 runs (125 to 126 atoms): 187 to 355 s each on 16 vCPUs (AMD EPYC).", "r²SCAN response to a field in VASP, 2 runs (126 atoms): 717 to 986 s each on 16 vCPUs (AMD EPYC, Intel Xeon).", "r²SCAN+rVV10 force constants in VASP, 2 runs (126 atoms): 601 to 706 s each on 16 vCPUs (AMD EPYC)."]}